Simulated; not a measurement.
{"film": "amorphous In–Ga–Zn oxide (In:Ga:Zn = 1:4:1)", "defect": "an oxygen vacancy", "series": "Oxygen vacancies in amorphous In–Ga–Zn oxide (In:Ga:Zn = 1:4:1), from site to site", "method": "Plane-wave PAW DFT in our DFT code, at the one k-point (¼, ¼, ¼) and at the film's own fixed lattice. r²SCAN found the structures, with the middle of a smooth cutoff at 330 eV in the searches and then at 540 eV. HSE06, DD-PBE0 and HISS are single points at those structures, at 510 eV. DD-PBE0 has 1/ε∞ = 0.294 of exact exchange, by the film's calculated ε∞, and HISS is a double range-separated hybrid. An even number of electrons was relaxed without spin, and then tested for a lower magnetic state in r²SCAN, but in the hybrids only at saddles with a narrow gap. \"HSE06, relaxed\" is no single point, but has each structure converged again in HSE06. At each charge DFT relaxed starting structures about the site, and for a full shell that stayed there a learned potential proposed more. The lowest form at the site was taken, which needn't be the lowest in the cell. Where hops were searched, it then settled, step by step, into any lower minimum that it reaches with its electrons kept, either over less than 0.2 eV or, if that minimum is no hop away, by a way no higher than its lowest hop. Values are for the settled form unless they say otherwise. A vacancy lies at that O site of the perfect film which is left over when all O are matched to those by the least movement, so it can move while trapped electrons stay on some of the same metals. An ionised one often settles at another site, and its main level then includes that move. Annealing, which wasn't done, would let an ionised one find lower sites and the glass close up further about it, and so raise its levels. A formation energy has the Fermi level at the conduction edge, counts O from ½O₂ and H from ½H₂ at rest, and has Kumagai and Oba's correction for a charge's images. A level (q/q′) is the Fermi level at which those charges tie. Levels are counted from the same method's conduction edge in the perfect cell, with its atoms at rest, so a negative one is in the gap and a positive one in the band. That edge is at Γ, from a 2×2×2 mesh. Electrons that spread over more than a quarter of the atoms are the band's, and give no value. Atoms' shares and charges, lengths and harmonic wavenumbers are r²SCAN's. A free energy adds the ideal gas and three modes for each atom that comes or goes, and no other change in the film's vibrations or edges. To see whether the glass itself had relaxed, each full shell's form was undone, with any missing O put back in the best of up to 25 holes. A form one hop away wasn't, and may include such a gain. It's the end of one of the lowest few hops, and others may end lower. In, Ga and Zn count as bonded to O within 2.65, 2.35 and 2.5 Å, and to H within 2.45, 2.2 and 2.25. A bond to O is broken or made if it passes that by 0.15 Å on both sides. Coordinates are in Å from the O, the vacant site, the H or the middle of two H.", "film's_making": "The film is modelled by 8 cubic, periodic and stoichiometric cells of 174 atoms, with no surface and no hydrogen of their own. A learned potential cooled each from a melt, at 10 K/ps from 1,900 to 700 K, at no pressure. r²SCAN relaxed the cells to zero pressure, though a cube keeps a shear stress of about 1 GPa, and aged them: it put a vacancy (neutral, and +2) or a proton at each O, or a hydride beside each metal atom, relaxed, undid that and relaxed again, and kept any form that was over 0.04 eV lower with no O–O or metal–metal bond. A wider search can still find lower ones. A sputtered or ALD film isn't made so, and its structure may differ.", "known_errors": "At 34 sites r²SCAN's search was repeated with twice the effort and another seed. Of their 60 forms, 49 kept their energy within 0.05 eV. Seven came out lower, by up to 0.4 eV (about 30% of r²SCAN's gap), and four higher, by up to 0.75. Forms in five compositions were relaxed again in cells eight times as large, in r²SCAN at the lower cutoff and with no new search. Some bare vacancies then gave their electrons to the band, and fell by 0.4 to 1.5 eV (30% of r²SCAN's gap or more), so the small cell can hold forms that a film wouldn't. They were all three neutral ones whose filled level lay within 0.3 eV of the conduction edge, three of 13 from there to 0.7, and seven of nine at +1 within 0.6, but none of 13 deeper forms. With electrons kept at the defect, 39 levels moved by 0.05 eV (root mean square; 4% of that gap), and 81 formation energies by 0.06, but 20 others, in which more than five atoms move over 0.5 Å, by 0.18 (15%). At the same structures, 16 r²SCAN levels differed in VASP by 0.04 eV, and 40 formation energies by 0.07 (root mean squares; 3 and 5% of the gap). From each method's conduction edge, 29 levels lay on average 0.57 eV higher in r²SCAN than in the RPA with G₀W₀'s edge, and 0.40 higher in HSE06 (19 and 14% of G₀W₀'s gap). DD-PBE0's and HISS's differed from the RPA's by 2 and 5% of it (root mean squares), though their gaps are 17% wider. Where the ionised vacancy barely stays at its site, how far it settles depends on the search. ", "lab_check": "We found no measured thermodynamic level or formation energy of this defect in an amorphous film, so those and their trends with composition are unchecked. In crystalline ZnO, each method makes the vacancy deep, with no stable +1 charge, as is observed. Its filled level's depth there was 32% (1.0 eV) less than its absorption peak's energy in HSE06, which misses our bar of 0.8 eV, and 9 to 11% less in DD-PBE0 and HISS. With no bar set, 53 neutral vacancies' filled levels in amorphous InGaZnO₄ were compared with the mean optical depths of states in two sorts of transistor, which were put down to vacancies only by comparison with DFT. On average HSE06's were 17 and 31% too shallow, DD-PBE0's 36 and 13% too deep, and HISS's within 15%. HSE06's gap of amorphous InGaZnO₄ is 21% under measured ones, and DD-PBE0's and HISS's are 8 to 9% over.", "cell": {"atoms": "In12 Ga48 Zn12 O102", "side_Å": 13.08, "film's_density_g/cm³": 5.53}, "site": "cell 6, site 131 (Ga3), an O that was chosen at random, apart from its cell's others, but its defect then led to a lower form of the cell, in which it needn't be a typical one", "that_O_in_the_perfect_film": {"its_metals_(and_how_many_O_each_has)": "Ga at 1.85 Å (4 O), Ga at 1.91 Å (4 O), Ga at 2.01 Å (5 O)", "Bader_charge_e": -1.33, "electron's_potential_energy_over_the_mean_at_O_eV": -0.08, "atoms_within_3.5_Å_xyz": "O 0.00 0.00 0.00; Ga -1.72 0.23 -0.65; Ga 1.74 0.07 -0.77; Ga 0.37 -0.87 1.78; O 1.33 -2.03 0.60; O 2.37 1.17 0.62; O 0.23 1.08 2.51; O -1.44 1.28 -2.10; Ga 1.14 2.30 1.40; Zn 0.09 2.42 -1.72; O -2.70 1.07 0.68; O 1.57 1.22 -2.24; O -1.30 -1.39 2.36; O -0.04 3.07 0.17; O -2.76 -1.26 -0.98; In -1.73 1.79 2.35"}, "cell's_gap_eV": {"r²SCAN": 1.56, "HSE06": 2.7, "DD-PBE0": 3.84, "HISS": 3.63, "HSE06, relaxed": 2.79}, "calculated_static_permittivity_in_the_correction": 11.9, "charges": [{"charge": "+2", "starting_structures": "27, of which 1 went to another place or bonding", "film's_change": {"furthest_move": "O by 1.67 Å", "move_over_0.5_Å": "7 O and 4 Ga", "bonds_broken": "2 In–O, 2 Ga–O and 2 Zn–O", "bonds_made": "4 Ga–O"}, "atoms_within_3.5_Å_xyz": "O 1.43 -1.07 0.49; Ga 2.13 0.18 -0.73; Ga 0.58 -0.72 2.07; O 0.22 1.12 2.24; O 1.55 1.14 -2.18; Ga -2.60 0.78 -1.13; O -1.34 1.35 -2.24; O 2.47 1.57 0.47; Zn 0.21 2.44 -1.71; O -0.09 3.04 0.11; Ga 1.16 2.46 1.38; O -1.03 -1.44 2.49; O -2.84 0.99 0.69; O -0.13 -2.59 -1.73; O -2.90 -1.02 -1.27; In -1.76 1.69 2.28", "formation_energy_eV": {"r²SCAN": 3.69, "HSE06": 3.79, "DD-PBE0": 4.73, "HISS": 4.56, "HSE06, relaxed": 3.89}, "of_which_the_images'_correction_in_r²SCAN_eV": 0.34, "a_lower_form_one_hop_away": {"hop": "the vacancy moves", "barrier_in_r²SCAN_eV": 0.65, "formation_energy_eV": {"r²SCAN": 3.42, "HSE06": 3.8, "DD-PBE0": 4.86, "HISS": 5.03, "HSE06, relaxed": 3.89}}}, {"charge": "+1", "starting_structures": "4, of which 1 gave electrons to the conduction band", "trapped_electrons": {"of_the_highest_filled_level": "Ga with 3 O has 29% (and gains 0.46 e)"}, "film's_change": {"furthest_move": "O by 0.73 Å", "move_over_0.5_Å": "1 O", "bonds_broken": "2 In–O", "bonds_made": "1 Ga–O"}, "trapped_electrons'_Kohn–Sham_level_eV": {"r²SCAN": -0.44, "HSE06": -0.88, "DD-PBE0": -1.83, "HISS": -1.34, "HSE06, relaxed": -1.01}, "formation_energy_eV": {"r²SCAN": 4.34, "HSE06": 4.42, "DD-PBE0": 4.99, "HISS": 5.18, "HSE06, relaxed": 4.47}, "of_which_the_images'_correction_in_r²SCAN_eV": 0.12}, {"charge": "0", "starting_structures": "37, of which 8 gave electrons to the conduction band", "trapped_electrons": {"of_the_highest_filled_level": "Ga with 3 O has 18% (and gains 0.61 e), Ga with 3 O has 18% (and gains 0.58 e)", "closest_of_those_metals": "Ga–Ga at 2.49 Å, against 3.24 in the perfect film"}, "film's_change": {"furthest_move": "O by 2.08 Å", "move_over_0.5_Å": "5 O and 3 Ga", "bonds_broken": "1 In–O and 2 Ga–O", "bonds_made": "2 Ga–O"}, "atoms_within_3.5_Å_xyz": "O 1.39 -1.05 0.49; O -1.09 0.60 -1.67; Ga 2.07 0.21 -0.74; Ga -2.09 -0.57 -0.62; Ga 0.54 -0.70 2.09; O -1.10 -2.26 -0.23; O 0.21 1.15 2.33; Zn -0.01 2.22 -1.63; O -2.70 0.71 0.70; O 2.46 1.53 0.53; O 1.63 1.24 -2.19; Ga 1.16 2.46 1.40; O -0.08 3.06 0.14; O -1.08 -1.39 2.54; In -1.81 1.69 2.25; Ga 0.37 -3.46 -0.28", "trapped_electrons'_Kohn–Sham_level_eV": {"r²SCAN": -1.28, "HSE06": -2.02, "DD-PBE0": -3.05, "HISS": -2.67, "HSE06, relaxed": -1.99}, "formation_energy_eV": {"r²SCAN": 4.01, "HSE06": 3.75, "DD-PBE0": 3.82, "HISS": 4.06, "HSE06, relaxed": 3.76}}], "level_(+2/0)_from_the_conduction_edge_eV": {"r²SCAN": 0.16, "HSE06": -0.02, "DD-PBE0": -0.46, "HISS": -0.25, "HSE06, relaxed": -0.07}, "that_level_with_the_lower_forms_one_hop_away_eV": {"r²SCAN": 0.3, "HSE06": -0.02, "DD-PBE0": -0.52, "HISS": -0.49, "HSE06, relaxed": -0.07}, "those_methods_agree_on_it": false, "levels_with_every_charge_at_the_chosen_site_eV": {"(+2/+1)": {"r²SCAN": 0.65, "HSE06": 0.64, "DD-PBE0": 0.26, "HISS": 0.62, "HSE06, relaxed": 0.58}, "(+1/0)": {"r²SCAN": -0.32, "HSE06": -0.67, "DD-PBE0": -1.18, "HISS": -1.12, "HSE06, relaxed": -0.71}}, "correlation_energy_U_there,_the_second_electron's_level_less_the_first's_eV": {"r²SCAN": -0.98, "HSE06": -1.31, "DD-PBE0": -1.44, "HISS": -1.74, "HSE06, relaxed": -1.29}, "notes": ["Adding this defect and undoing it lowered the cell by 0.20 eV in r²SCAN, so the search began again from the lower cell, in which the chosen O may have moved, and all values are counted from that.", "At charge +2, the film doesn't go back once the defect is undone, but in r²SCAN stays 0.17 eV over where it began.", "At charge +1, in r²SCAN, the highest filled level lies over the conduction edge or within 0.6 eV of it, so in a larger cell the band may take its electrons.", "At charge 0, the film doesn't go back once the defect is undone, but in r²SCAN stays 0.50 eV over where it began."], "note_on_the_runs": "A run of rough relaxations has up to four, with the time of all and the steps of the longest.", "run_times": ["rough r²SCAN relaxations of a search, in our DFT code, 72 runs (173 to 174 atoms): 77 to 3,560 s each on 4 vCPUs (AMD EPYC, Intel Xeon).", "relaxations with a learned potential, and not DFT, 4 runs (173 atoms): 5 to 6 s each on one shared H100.", "r²SCAN relaxation and single point, in our DFT code, 2 runs (174 atoms): 191 to 720 s each on 8 vCPUs (AMD EPYC, Intel Xeon).", "rough r²SCAN relaxations of a search, in our DFT code, 18 runs (173 to 174 atoms): 11 to 45 s each on one H100.", "r²SCAN relaxation and single point, in our DFT code, 5 runs (173 to 174 atoms): 14 to 16 s each on one H100.", "single points in HSE06, DD-PBE0, HISS, with the search for lower states, in our DFT code, 4 runs (173 to 174 atoms): 39 to 103 s each on one H100.", "HSE06 relaxation and single point, in our DFT code, 4 runs (173 to 174 atoms): 23 to 49 s each on one H100.", "the molecule O₂ in each method, in our DFT code (2 atoms): 68 s on one H200.", "r²SCAN force constants by finite differences, in our DFT code (174 atoms): 505 s on 8 vCPUs (AMD EPYC 9755).", "single points in r²SCAN, HSE06, DD-PBE0, HISS, with the search for lower states, in our DFT code (174 atoms): 139 s on one H100.", "single points in HSE06, with the search for lower states, in our DFT code (174 atoms): 42 s on one H100."]}